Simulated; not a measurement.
{"formula": "Mg2Mo3O8", "space_group": "P6_3mc", "property": "a calculation that gave no result", "of": {"calculation": "a search for hops corrected by DFT", "settings": {"ion": "O", "by": "vacancy", "directions": 1}}, "method": {"name": "a search for hops corrected by DFT, for the crystal as relaxed in r²SCAN+U (U = 2.7 eV on Mo)", "program": "UPET 0.3.1, and the DFT code"}, "notes": ["The remaining notes are on the crystal's structure and ground state.", "In our tests on oxides, the gap in r²SCAN with a U missed measured ones by 0.5 eV on average, and was about as often too wide as too narrow.", "A U works against bonds between atoms of Mo or W, and favours moments in their place: in our tests with r²SCAN, it removed the pairs of MoO₂'s measured structure, and took the real La₂Mo₂O₇ from 9 to 67 meV per atom above the hull. This crystal has such bonds, so its energy above the hull is probably too high."], "structure": {"cell": {"a": 5.764, "c": 9.91}, "sites": [["Mg", "2b", "1/3", "2/3", 0], ["Mg", "2b", "1/3", "2/3", 0.4347], ["Mo", "6c", 0.1456, 0.8544, 0.6964], ["O", "2a", 0, 0, 0.0532], ["O", "2b", "1/3", "2/3", 0.8021], ["O", "6c", 0.1677, 0.8323, 0.3128], ["O", "6c", 0.4873, 0.5127, 0.5801]], "relaxed_in": "r²SCAN+U (U = 2.7 eV on Mo)", "starting_structure": "a measured one from the Crystallography Open Database"}, "ground_state": {"method": "r²SCAN+U", "program": "dft", "energy_above_hull_meV_per_atom": 68, "magnetic_order": "none"}, "notes_on_the_results": {"notes": ["No barrier is given for O by vacancies, since DFT moves the saddle's atoms so far from the learned potential's places that it may be another one. The search ran in the learned potential PET-OMat, in a supercell of 78 atoms that repeats every 9.9 Å, with the crystal's lattice held. The vacancy is made by removing O²⁻, against a uniform background charge. As the potential relaxes it in this supercell, without DFT, the vacancy is lowest at O1. It is 0.70 eV higher at O3, 0.99 eV higher at O4 (1 atom of Mg has moved 1.4 Å) and 1.21 eV higher at O2. In r²SCAN+U, O1 is the lowest, and O3 is 0.26 eV higher. Energies are counted from the vacancy's lowest form, and the potential's values, in the same supercell, are in brackets. Those come from structures that the potential relaxed and DFT didn't. The vacancy's hops calculated in r²SCAN+U are one from O1 to O4, of 2.90 Å, with its saddle at 1.08 eV (2.09); one from O3 to O4, of 2.88 Å, at 1.37 eV (1.99); one from O3 to O3, of 2.90 Å along a, at 1.93 eV (1.68). The potential's own energies, on structures that it relaxed and DFT didn't, give 1.99 eV in this supercell. Taken as they stand, DFT's give a path in the ab plane at 1.08 eV. That figure fails a check, so it may be far off, and doesn't count as a value. Within one search, any second potential only recalculates the energies, with no atom moved, and its figures aren't given here."]}, "run_times": {"this_calculation": ["The learned potential PET-MAD, relaxations and nudged elastic bands for a vacancy's hops (77 atoms, at least 7 paths, minima and saddles relaxed again with 233 atoms): 12 min on 16 vCPUs (Intel Xeon).", "The learned potential PET-OMat, relaxations and nudged elastic bands for a vacancy's hops (77 atoms, at least 9 paths, minima and saddles relaxed again with 233 atoms): 12 min on 16 vCPUs (AMD EPYC).", "The learned potential PET-OMat, finite-difference Hessian to precondition DFT's steps, 5 runs (77 atoms): 51 to 56 s each on 4 vCPUs (AMD EPYC), summing to 4.5 min.", "r²SCAN+U single point, 37 runs (77 atoms, 1 k-point, charged cell): 13 to 25 s each on 4 vCPUs (AMD EPYC), summing to 11 min.", "Together these used 7.6 vCPU-hours."]}}